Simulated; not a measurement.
{"formula": "Sm2Ti2O5S2", "space_group": "I4/mmm", "property": "an insulator's quasiparticle gap, as photoemission measures it", "method": {"name": "G₀W₀, starting from the crystal as relaxed in r²SCAN", "program": "dft", "settings": {"start": "PBE"}, "as_run": ["G₀W₀ from PBE, by the DFT code, on the structure that r²SCAN relaxed in the DFT code, with the screening's full dependence on frequency and without spin–orbit coupling or phonons."], "by_quantity": ["band gap, least direct gap: G₀W₀ from PBE"], "in_general": "One step of many-body perturbation theory corrects a starting functional's band edges for screened exchange and correlation. Excitons, phonons and spin–orbit coupling, which usually lower absorption edges, are left out. Started from r²SCAN it averaged 0.1 eV above 24 simple solids' measured gaps, and started from HSE06 0.3, scattering by 0.2. Those tests extrapolated the basis, where this calculation takes the DFT code's correction for it, and their errors needn't hold where compact d or f levels form a band edge. The DFT code calculates the quasiparticle levels. Our own scripts extrapolate them in k-points, apply the DFT code's correction for the incomplete basis, interpolate the corrections onto the crystal's denser bands, and for heavy atoms may estimate spin–orbit coupling from its effect in r²SCAN.", "caveats": ["One step of GW depends on its start. From PBE it usually leaves gaps too narrow, most with shallow filled d levels, or where it more than doubles PBE's gap.", "Our PAW files hold the 4f electrons of Sm in the core, as those of a trivalent ion, so its 4f moments and levels are left out unless a method treats that shell by name."]}, "notes": ["G₀W₀ from PBE, by the DFT code, on the structure that r²SCAN relaxed in the DFT code, with the screening's full dependence on frequency and without spin–orbit coupling or phonons."], "caution": "Some of these results are doubtful; see the notes after them.", "structure": {"cell": {"a": 3.816, "c": 23.136}, "sites": [["Sm", "4e", 0, 0, 0.3344], ["Ti", "4e", 0, 0, 0.0776], ["O", "2a", 0, 0, 0], ["O", "8g", 0, 0.5, 0.0972], ["S", "4e", 0, 0, 0.2038]], "relaxed_in": "r²SCAN", "starting_structure": "a measured one from the Crystallography Open Database"}, "values": {"band_gap_by_G₀W₀_from_PBE_in_eV": 2.37, "least_direct_gap_by_G₀W₀_from_PBE_in_eV": 2.37, "excess_of_the_least_direct_gap_over_the_band_gap_by_G₀W₀_from_PBE_in_eV": 0}, "notes_on_the_results": {"notes": ["Band gap by G₀W₀: 2.37 eV, direct, at the zone-boundary point k = (0, 0, 1). Other k-points, in another valley or along a flat band, lie so near an edge in energy that whether the gap is direct is too close to tell. Taken at face value, the valence band is about as high at Γ as at the zone-boundary point k = (0, 0, 1), and the conduction band is about as high at Γ as at the zone-boundary point k = (0, 0, 1). In r²SCAN the valence-band top is at Γ, where G₀W₀'s band is too near its own top to tell which is higher. In r²SCAN the conduction-band bottom is at Γ, where G₀W₀'s band is too near its own bottom to tell which is lower. Here k is in the reciprocal axes of the conventional cell.", "In PBE, G₀W₀'s two edge states lie 0.85 eV apart. The quasiparticles' weights Z are 0.77 at the top and 0.72 at the bottom.", "Convergence: 147 k-points, with the screening and the empty bands cut off at 100 eV, give an unconverged 2.75 eV between the final edge states. Extrapolating the mesh, from 72 and 147 points, changes that by 0.00 eV. The DFT code's own correction for the incomplete basis, taken from two further runs on that finer mesh, one without it and one with it and with the program's own choice of bands and screening cutoff, changes those states' separation by −0.38 eV. An edge lies between the mesh's points, where the correction is interpolated. The numerical error is about ±0.25 eV, mostly from the basis. That error's share from the basis isn't measured for this crystal, but is taken as 40% of the correction, and at least 0.25 eV.", "The compact d levels of Ti converge very slowly with the basis in GW, so where they form a band edge, the gap rests on the DFT code's correction for that basis, and may be off by a few tenths of an eV. But its accuracy isn't established for Ti, where the error may be larger. The 4f electrons of Sm are held in the core, so this is the gap between the other bands, and any 4f level inside it is missed."], "on_the_method": {"caveats": ["The compact d levels of Ti converge very slowly with the basis in GW, so where they form a band edge, the gap rests on the DFT code's correction for that basis, and may be off by a few tenths of an eV. But its accuracy isn't established for Ti, where the error may be larger.", "An edge lies between the mesh's points, where the correction is interpolated. The numerical error is about ±0.25 eV, mostly from the basis. That error's share from the basis isn't measured for this crystal, but is taken as 40% of the correction, and at least 0.25 eV."], "uncertainty_of_the_calculation": {"band gap": "0.25 eV"}}}, "run_times": {"this_calculation": ["G₀W₀@PBE quasiparticle energies with their ground state, 2 runs (11 atoms, 426 bands, 100 eV screening cutoff): 2.6 min (72 k-points) and 9.8 min (147 k-points) on 16 vCPUs.", "G₀W₀@PBE quasiparticle energies without the basis correction, with their ground state (11 atoms, 147 k-points, 426 bands, 100 eV screening cutoff): 78 s on 16 vCPUs (Intel Xeon).", "G₀W₀@PBE quasiparticle energies with the basis correction, with their ground state (11 atoms, 147 k-points, 270 bands, 100 eV screening cutoff): 51 s on 16 vCPUs (Intel Xeon).", "r²SCAN single point with band energies (11 atoms, 49 k-points, bands at 29 k-points): 7 s on 4 vCPUs (Intel Xeon).", "Together these used 3.9 vCPU-hours."]}}